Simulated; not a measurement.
{"formula": "Sr3Ga4", "space_group": "Immm", "property": "Bader charges", "method": {"name": "r²SCAN, with Bader's analysis of the density", "program": "our DFT code", "known_error": "In our tests on over 100 crystals, our DFT code's and VASP's mean charges of an element differed by 0.01 e in the median, and by about 0.3 e at most, in perchlorates, where our DFT code's match a calculation with all the electrons."}, "notes": ["Sites are numbered by element in the order of the structure's list, and are given only where an element's atoms differ by 0.05 e or more.", "A Bader charge is not an oxidation state: in a salt it's usually smaller, and in an alloy it also counts how the atoms share the space.", "Our own script averages the atoms' charges, and gives any maximum of the density on a bond between two like atoms of a non-metal or metalloid to those atoms.", "Electrons between the atoms, as in an electride, count as an atom's unless the density has a maximum there."], "structure": {"cell": {"a": 4.363, "b": 4.769, "c": 19.4}, "sites": [["Sr", "2a", 0, 0, 0], ["Sr", "4j", 0.5, 0, 0.1827], ["Ga", "4i", 0, 0, 0.4352], ["Ga", "4j", 0.5, 0, 0.3677]], "relaxed_in": "r²SCAN", "starting_structure": "a calculated one from the Alexandria database"}, "values": {"mean_charges_e": {"Sr": 1.33, "Ga": -0.99}, "charges_of_unlike_sites_e": {"Sr1": 1.38, "Sr2": 1.3, "Ga1": -0.74, "Ga2": -1.24}, "mean_basin_volumes_Å3": {"Sr": 22.6, "Ga": 33.5}}, "ground_state": {"method": "r²SCAN", "program": "our DFT code", "energy_above_hull_meV_per_atom": 13, "magnetic_order": "none"}, "run_times": {"this_property": ["Our DFT code, r²SCAN single point with Bader charges (7 atoms, 480 k-points): 20 s on 4 vCPUs (AMD EPYC)."]}}